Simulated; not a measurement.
{"formula": "Ca2Bi2Se5", "space_group": "P-3m1", "property": "point defect", "of": {"defect": "F on Se's site", "site": ["Se", "2d", "1/3", "2/3", 0.7955]}, "method": {"name": "HSE06 supercell at one k-point, with the atoms held where r²SCAN+rVV10 left them after a search in PBEsol, and corrected for its size", "program": "VASP 6.6.1, with our DFT code for the band gap and the permittivities, and pydefect 0.10.1 for the correction"}, "notes": ["Charges from +1 to −1 were calculated, in a supercell of 63 atoms whose images lie 11.0 Å apart. There, at one mean-value k-point, away from Γ, VASP relaxed 13 defect structures with PBEsol, and then, with r²SCAN+rVV10, the best at each charge that the defect held. A relaxation stops, often at its first step in the second functional, once it is predicted to gain under 4 meV more in the first or 8 meV in the second, and that gain is counted. One that runs out of steps may have up to 50 meV left. The size correction (after Kumagai and Oba) uses a static permittivity of 12 to 37 by axis. Of three sites it is on the one that is lowest at a charge of +1, by 0.47 and 0.83 eV in PBEsol. Its other charges were started only there, and on another site its levels may differ.", "Only the nearest neighbours are listed, so longer bonds may be left out.", "The remaining notes are on the crystal's structure and ground state.", "The ground state's two gaps alone don't show whether spin–orbit coupling has inverted the bands.", "Without spin–orbit coupling, the gap in r²SCAN+rVV10 of a compound of Pb, Bi or Po can be far wider than the real one, as it is in PbTe and Bi₂Te₃.", "With spin–orbit coupling a gap in r²SCAN+rVV10 is usually too narrow, unless the bands are inverted, so it needn't be nearer the real one than the gap without."], "caution": "Some of these results are doubtful; see the notes after them.", "structure": {"cell": {"a": 4.163, "c": 16.638}, "sites": [["Ca", "2d", "1/3", "2/3", 0.1027], ["Bi", "2c", 0, 0, 0.3227], ["Se", "1a", 0, 0, 0], ["Se", "2d", "1/3", "2/3", 0.4147], ["Se", "2d", "1/3", "2/3", 0.7955]], "relaxed_in": "r²SCAN+rVV10", "starting_structure": "a calculated one, made by putting other elements into a structure from the Materials Project or the Crystallography Open Database and relaxing it with the learned potential PET-OMat"}, "values": {"host_band_gap_eV": 1.44, "stable_charges": null, "transition_levels": [{"charges": "+1/-1", "above_valence_band_eV": null, "below_conduction_band_eV": null}]}, "ground_state": {"method": "r²SCAN+rVV10", "program": "our DFT code", "energy_above_hull_meV_per_atom": 15, "magnetic_order": "none"}, "notes_on_the_results": {"notes": ["VASP then ran HSE06 on two of the defect's structures and on the perfect cell, with the atoms held. Those are the states that were stable in r²SCAN or might become so, and the hybrid hasn't tested any other charge. The valence-band top is the perfect cell's highest level, moved by r²SCAN's step from its k-point to the true top, and the gap of 1.4 eV is HSE06's by our DFT code. These values leave out spin–orbit coupling, which narrows the ground state's gap by 0.69 eV.", "As the Fermi level rises through the gap, the defect's charge seems to go from +1 to −1. (+1/−1) isn't settled: at a charge of 0, the search for a trapped electron found only one that has at most a quarter of its orbital on any one atom, and whose depth this method can't give. Such a carrier can still be a small polaron that one atom shares with its neighbours. By r²SCAN or r²SCAN+rVV10, with the self-interaction taken out, most that we examined had over two thirds of their orbital on seven atoms. Whatever that state's energy, the charges +1 and −1 cross 1.00 eV above the valence-band top and 0.44 eV below the conduction-band bottom, so the donor level is at least that deep. The charge of −1 may not be stable at all, since the state at a charge of 0 may lie lower.", "Counting from the valence-band top, the study from r²SCAN+rVV10's energies, in the same gap, has (+1/−1) unsettled at 0.93 eV.", "At a charge of +1, it has 3 Ca at 2.35 Å, where Se had 3 Ca at 2.94 Å and 3 Bi at 3.11 Å (of which 3 Bi are now 3.88 Å away), and lies 0.9 Å off the site. At a charge of −1, it has 3 Ca at 2.30 Å, where Se had 3 Ca at 2.94 Å and 3 Bi at 3.11 Å (of which 3 Bi are now 3.73 to 3.88 Å away), and lies 1.2 Å off the site."], "on_the_method": {"known_error": "Twenty donors' levels were 0.13 eV from measured ones on average, but the eight deeper than 0.1 eV were 0.3 off and the worst 1.2."}}, "run_times": {"this_property": ["Our DFT code, r²SCAN single point, 2 runs (9 atoms): 6 s (36 k-points) and 13 s (225 k-points) on 4 vCPUs (AMD EPYC).", "Our DFT code, r²SCAN single point with band energies, 2 runs (9 atoms, 36 k-points): 7 s (bands at 5 k-points) and 18 s (bands at 59 k-points) on 4 vCPUs (AMD EPYC).", "Our DFT code, HSE06 single point (9 atoms, 98 k-points): 47 s on 16 vCPUs (AMD EPYC).", "Our DFT code, r²SCAN single point with band energies (9 atoms, 98 k-points, bands at 4 k-points): 9 s on 4 vCPUs (AMD EPYC).", "Our DFT code, r²SCAN DFPT Γ-point phonons, permittivity and Born charges with their ground state (9 atoms, 144 k-points, further k-points of its own for the field's response): 55 s on 16 vCPUs (AMD EPYC).", "pydefect, finite-size charge corrections, 20 runs: 2 to 4 s each on 4 vCPUs (AMD EPYC), summing to 59 s.", "Its runs, timed or not, include those on the perfect crystal, and the semilocal search for the defect's structures."]}}